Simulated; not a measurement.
{"formula": "PrVGe3", "space_group": "P6_3/mmc", "property": "optical response and colour of a metal", "method": {"name": "r²SCAN", "program": "our DFT code", "known_error": "In our tests on 21 metals, its reflectance near 633 nm missed the measured one by 4 percentage points in the median, but by 19 to 28 in copper, TiN and AuAl₂, and in an earlier test by 38 in VN."}, "notes": ["The spectrum is that of independent particles, without local fields or spin–orbit coupling. The free electrons' damping isn't calculated, but taken as 0.1 eV. The transitions between bands are smeared by 0.1 eV, and their lifetimes, which would smooth peaks and dips, are left out.", "A reflectance is a flat surface's at normal incidence, and the colour is that of its mirror reflection in daylight. They and ε are means over polarisations. The film is free-standing and has that mean ε, and the sunlight is AM1.5G. The sphere is far smaller than the wavelength, and a value for a range is a mean over photon energy.", "These are the figures of the magnetic order that is given, and can change much with that order. The plasma energy and colour can be far off if the moments are false. The 4f electrons of Pr are held in the core, so every transition from or to them is missing.", "The remaining notes are on the crystal's structure and ground state.", "Pr is calculated as trivalent, with its 4f electrons held in the core, so their moment and levels are left out. Its PAW file is pslibrary's, regenerated with an added f projector that was set by agreement with VASP.", "r²SCAN can give a metal moments that are too large, or that the real one lacks, and can choose the wrong order."], "caution": "Some of these results are doubtful; see the notes after them.", "structure": {"cell": {"a": 6.236, "c": 5.776}, "sites": [["Pr", "2c", "1/3", "2/3", 0.25], ["V", "2a", 0, 0, 0], ["Ge", "6h", 0.803, 0.606, 0.25]], "relaxed_in": "r²SCAN", "starting_structure": "a calculated one from the Materials Project"}, "values": {"unscreened_plasma_energy_of_free_electrons_eV": null, "polarisation_of_plasmon_and_onset": "none, as they are those of the mean ε", "lowest_plasmon_eV": null, "interband_onset_eV": null, "reflectance_percent": {"450 nm": 55, "550 nm": 57, "633 nm": 56, "650 nm": 56}, "permittivity_at_633_nm": {"ε1": 19, "ε2": 31}, "interband_ε2": {"0.5 eV": 15, "0.75 eV": 8.4, "1 eV": 18, "1.25 eV": 31, "1.5 eV": 26, "2 eV": 32, "3 eV": 26, "5 eV": 12}, "colour_CIELAB": {"L*": 80, "a*": 0, "b*": 1, "C*": 1}, "sunlight_absorbed_by_an_opaque_piece_percent": 45, "daylight_through_a_10_nm_film_percent": 13, "width_of_hyperbolic_range_eV": 0.0, "absorption_of_a_small_sphere_in_water_um2_per_um3": {"400 to 700 nm": 8.0, "700 to 1350 nm": 2.4}, "mean_interband_ε2_from_800_to_2500_nm": 19}, "ground_state": {"method": "r²SCAN", "program": "our DFT code", "energy_above_hull_meV_per_atom": 0, "magnetic_order_without_4f_moments": "antiferromagnetic"}, "notes_on_the_results": {"notes": ["In this method it is a semimetal, whose few free carriers depend on how the Fermi level is smeared. Their plasma energy comes out about 1.0 eV (1.0 across c and 0.9 along c), which is too rough to count as a value, and the plasmon gets none either.", "Up to 8 eV, the mean ε₂ of the transitions between bands has local peaks of 31 at 1.3 eV and 34 at 2.1 eV. It is already over 1 at 0.3 eV, the lowest energy that is looked at, so no onset is given.", "The absorption of a small sphere of it in water has no strong, clear peak between 0.5 and 5 eV, but rises to 50 μm² per μm³ by 5 eV. The sphere's plasmon needs ε₁ near −3.5 and a small ε₂.", "From 2.71 eV to 3.13 eV, ε₁ is negative for one polarisation and positive for another. But to count as hyperbolic it has to be larger in size than ε₂ in both, and no such range is 0.05 eV wide. Within that stretch it comes nearest at 2.95 eV, where ε is 5.6 + 28i across c and −4.7 + 24i along c."]}, "run_times": {"this_property": ["Our DFT code, r²SCAN single point with independent-particle optics (10 atoms, 576 k-points, 77 empty bands, spin-polarised): 38 min on 16 vCPUs (AMD EPYC)."]}}